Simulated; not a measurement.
{"formula": "Sr2Ca5Ni2", "space_group": "Cmce", "property": "plasma frequency and Fermi velocity", "method": {"name": "r²SCAN", "program": "The DFT code and BoltzTraP2 26.3.1", "known_error": "In our tests on 28 metals, its plasma frequencies missed the measured ones by 13% in the median and were mostly too high, most of all in the magnets Fe and FeSn, at 1.7 and 2.6 times the measured."}, "notes": ["BoltzTraP2 interpolated the bands from 168 irreducible k-points. The sums over the Fermi surface are at 300 K, without spin–orbit coupling. The plasma frequency is Drude's, unscreened. All electrons are taken to have one mean free path λ, which isn't calculated. Correlations that make electrons heavier are left out.", "These are the figures of the magnetic order that is given, and can change much with that order."], "caution": "The crystal's structure or ground state is in some doubt; see the notes after the results.", "values": {"plasma_frequency_eV": 1.39, "rms_fermi_velocity_1e5_m_per_s": 2.04, "resistivity_times_mean_free_path_1e-16_ohm_m2": 57.3, "lowest_plasma_frequency_eV": 1.08, "highest_plasma_frequency_eV": 1.56, "resistivity_times_mean_free_path_along_best_axis_1e-16_ohm_m2": 48.3, "resistivity_times_mean_free_path_along_worst_axis_1e-16_ohm_m2": 82.4}, "structure": {"cell": {"a": 21.494, "b": 7.687, "c": 7.7}, "sites": [["Sr", "8d", 0.2277, 0, 0], ["Ca", "4a", 0, 0, 0], ["Ca", "16g", 0.0916, 0.1718, 0.3287], ["Ni", "8f", 0, 0.1076, 0.6075]], "relaxed_in": "r²SCAN", "starting_structure": "a calculated one from the Alexandria database"}, "ground_state": {"method": "r²SCAN", "program": "dft", "energy_above_hull_meV_per_atom": 57, "magnetic_order": "antiferromagnetic"}, "notes_on_the_results": {"notes": ["The plasma frequency is 1.56 eV along a, 1.48 along c and 1.08 along b, with a root mean square of 1.39. On their own k-mesh, these sums have 0.63 states per eV and atom at the Fermi level.", "The resistivity times λ is 48.3 × 10⁻¹⁶ Ω m² along a, 51.4 along c and 82.4 along b, with a harmonic mean of 57.3.", "The remaining notes are on the crystal's structure and ground state.", "Only some starts reach its moments, and DFT often gives such a metal moments that the real one lacks, so this one's may not be real."]}, "run_times": {"this_property": ["r²SCAN single point with band energies, 5 runs (18 atoms, 160 k-points, spin-polarised): from 1.8 min (bands at 70 k-points) to 10 min (bands at 320 k-points) on 16 vCPUs, summing to 30 min.", "BoltzTraP2, band interpolation and Boltzmann transport, 3 runs (18 atoms, 20 bands): from 3 s (33 irreducible k-points) to 3 s (168 irreducible k-points) on 4 vCPUs (Intel Xeon), summing to 9 s.", "Together these used 8.1 vCPU-hours."]}}